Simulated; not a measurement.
{"property": "adsorption energy", "adsorbate": "HF", "adsorbate_name": "hydrogen fluoride", "adsorbate_formula": "HF", "surface": "bare Re(0001)", "series": ["Adsorption of the hydrides of C, N, O and F on bare Re(0001), changing the element", "Adsorption of the hydrogen halides on bare Re(0001), changing the halogen", "Adsorption of HF on the close-packed faces of bare metals, changing the metal"], "definition": "The energy of the slab with one adsorbate, less those of the relaxed clean slab and the free adsorbate, so that a negative one means binding. It has no zero-point, thermal or spin–orbit term.", "method": "Plane-wave PAW DFT, with a dipole correction and Gaussian smearing of 0.2 eV, extrapolated to none. r²SCAN+rVV10 relaxed the slabs at a cutoff of 570 eV with a shifted 2×2 mesh, and their energies are single points with a Γ-centred 3×3 mesh. rev-vdW-DF2 and vdW-DF2 each relaxed the lowest structure and its references again, with no search of its own (so a looser form may be lower in it) and with the slab scaled to its own lattice, at 510 eV (570 for vdW-DF2). The free adsorbate is in a box, at Γ with 0.01 eV of smearing. The DFT code's cutoffs are the middle of a smooth edge, and its single points have its search for lower electronic states. The slab's runs have no spin.", "slab": "The slab was cut from the bulk crystal, with 4 atomic layers. The lowest 2 are held at the bulk's places. Its cell has 64 Re, and one adsorbate on one side, which is 0.95 per nm².", "search": "The learned potential PET-MAD with D3 and another learned potential proposed poses from 208 starts and 24 further moves. DFT took a few steps in 10 trials, and went on to relax 4. The search was for the whole molecule, and didn't look for its reactions, whose products may lie much lower. Starts were put in contact, so a barrier may lie between the gas and a structure here.", "known_errors": "Against 16 measured energies of NH₃ and small organic molecules on Cu, Ag, Au and Pt, r²SCAN+rVV10 failed our check. It missed them by 0.22 eV on average (31% of their mean), always binding too strongly, and changes between like cases by 0.22 eV (42%). The other methods' errors in the energies were 11% in rev-vdW-DF2, 34% in vdW-DF2 and 55% in RPBE (4 cases). None of those adsorbates had F. Against the RPA on its own structures, on Cu, Ru, Mo and TiN, r²SCAN+rVV10 bound molecules more strongly by 0.42 eV on average (44%, in 38 cases), and atoms and radicals by 0.45 eV (12%, in 17). rev-vdW-DF2 did so by 21% and 13%. In 70 random cases, two searches that were at least as thorough as this one differed by over 0.05 eV in five (by up to 1.2 eV, or about 50%), and in a sixth only one of them found a minimum with the molecule whole. So a lower structure is missed in a few per cent or more. In 25 cases, 1.3 to 2 times the area moved the energy by 0.02 eV on average (1%), and 0.19 at most. On ten metallic faces two more held layers moved CO's and O's energies by 0.06 eV on average (2%), and by 0.13 at most.", "adsorption_energy_eV": {"r²SCAN+rVV10": -0.33, "rev-vdW-DF2": -0.24, "vdW-DF2": -0.18}, "agreement": "The 3 functionals agree on the sign. They span 0.15 eV, or 45% of r²SCAN+rVV10's value.", "in_r²SCAN+rVV10": {"geometry": {"about": "A bond here is a distance within 0.4 Å of the sum of two covalent radii, or 0.3 Å with H, and a partial one within about 0.7 Å.", "binding": "Its F is near enough to the surface's Re for a long or partial bond.", "bonds_to_the_surface": {"adsorbate F to surface Re": {"ang": [2.52], "bond_index_ICOBI": [0.1]}}, "height_of_its_lowest_F_over_the_outermost_Re_ang": 2.53, "its_most_changed_bonds_free_and_adsorbed_ang": {"F–H": [[0.921, 0.944]]}, "largest_move_in_the_slab_but_for_H_ang": {"Re": 0.03}, "shortest_distance_to_its_periodic_images_ang": 10.22}, "parts_of_the_energy_eV": {"straining_the_slab": 0.01, "straining_the_adsorbate": 0.02, "joining_the_two_in_those_shapes": -0.36}, "rVV10's_term_within_the_whole_eV": -0.11, "bader_charges_e": {"net_on_the_adsorbate's_atoms": -0.06, "at_its_closest_bonds_before_and_after": {"adsorbate F": [-0.72, -0.76], "surface Re": [-0.08, 0.04]}}, "dipole_of_the_free_adsorbate_debye": 1.79, "work_function_clean_and_covered_eV": [5.11, 5.09], "d_band_centre_of_the_clean_site_from_the_fermi_level_eV": {"Re": -0.39}, "vibrations": {"about": "Harmonic and unscaled. The slab is fixed. Modes against the surface are rough, and those under 100 cm⁻¹ aren't listed.", "free_per_cm": [4092], "adsorbed_per_cm": [3594, 417, 225, 136], "change_of_zero_point_energy_on_adsorption_eV": 0.03}, "structure": {"about": "In Å, from the slab's nearest atom, with z along the outward normal.", "cell_ang": [[11.006, 0.0, 0.0], [-5.503, 9.532, 0.0], [0.0, 0.0, 24.0]], "adsorbate": ["F 0.00 -0.22 2.51", "H 0.01 -1.14 2.29"], "nearest_atoms_of_the_slab": ["Re 0.00 0.00 0.00", "Re 1.38 -2.41 -0.03", "Re -1.38 -2.41 -0.03", "Re 2.76 -0.01 -0.03", "Re -2.76 -0.01 -0.03", "Re 1.38 2.38 -0.03", "Re -1.38 2.38 -0.03", "Re 0.00 -4.78 -0.02", "Re 0.00 -1.59 -2.10", "Re 4.13 -2.39 -0.02"]}}, "as_the_other_functionals_relaxed_it": {"rev-vdW-DF2": {"lattice_longer_by_percent": 0.5, "distance_from_its_F_to_Re_ang": 2.61}, "vdW-DF2": {"lattice_longer_by_percent": 3.0, "binding": "No atom of it is within bonding distance of the surface, and it has no ordinary hydrogen bond.", "distance_from_its_F_to_Re_ang": 3.05}}, "orbital_levels_from_the_vacuum_eV": {"about": "An empty level within 1.2 eV of the vacuum is left out.", "r²SCAN+rVV10": {"free_adsorbate": {"highest_filled": -10.07}}}, "runs_below": "They are those on the slab with its adsorbate, and any that ran out of memory. The references' had like inputs, and are left out with their warnings. The first steps were stopped after six on purpose, which the DFT code can call a failure.", "run_times": ["relaxations with a learned potential, and not DFT (66 atoms): 13 s on one shared H100.", "search for poses with the learned potential PET-MAD-S 1.6.0 and D3 (66 atoms): 305 s on 16 vCPUs (Intel Xeon).", "r²SCAN+rVV10 first steps from several poses in the DFT code, 3 runs (66 atoms): 519 to 846 s each on 8 vCPUs (AMD EPYC).", "r²SCAN+rVV10 relaxation, 3 runs (66 atoms): 49 to 139 s each on 8 vCPUs (AMD EPYC).", "r²SCAN+rVV10 forces at displaced structures, for vibrations, in the DFT code (66 atoms): 479 s on 8 vCPUs (AMD EPYC).", "r²SCAN+rVV10 single point, 2 runs (66 atoms): 317 to 557 s each on 8 vCPUs (AMD EPYC).", "rev-vdW-DF2 relaxation (66 atoms): 99 s on 8 vCPUs (AMD EPYC).", "rev-vdW-DF2 single point (66 atoms): 65 s on 8 vCPUs (AMD EPYC).", "vdW-DF2 relaxation (66 atoms): 521 s on 8 vCPUs (Intel Xeon).", "vdW-DF2 single point (66 atoms): 83 s on 8 vCPUs (AMD EPYC)."]}